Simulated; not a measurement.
{"step": "SiN(CH3)2* + H* → HN(CH3)2* + Si*", "face": "C54-TiSi₂(131)", "about": "Part of a network of reactions for the thermal atomic layer deposition of TiSi2 on itself. The slab was cut from the crystal at rev-vdW-DF2's lattice (a = 4.805, b = 8.267, c = 8.541 Å), and is 7.5 Å thick, with its lowest 50% of atoms held and Si and Ti outermost. In rev-vdW-DF2 its surface energy is 10% above that of the lowest face that was tried, (111), at chemical potentials midway between those of the film's equilibria with its two neighbouring solids. In rev-vdW-DF2's tests of this slab with Cl, CO and an adatom, a finer k-mesh than the energies' moved an energy of adsorption by up to 0.01 eV (0.8%), a wider cell (where the site was the same) by 0.008 eV (0.5%), and more held layers by 0.01 eV (0.7%), where the percentages are of those energies' mean size. By rev-vdW-DF2's static energies this ending would take up more Si even at the film's Si-poor limit, so a lone fragment here binds to a face that would probably be partly covered. The film is taken to be this form of the crystal, though it may grow in another, or be amorphous.", "method": "Plane-wave PAW DFT in our DFT code. rev-vdW-DF2 made the structures and vibrations, from starts that learned potentials proposed, and r²SCAN+rVV10, optB88-vdW and RPBE are single points on those structures. optB88-vdW is close kin to rev-vdW-DF2, so their agreement shows little, and RPBE has no dispersion, so it binds large fragments too weakly. A star marks what is adsorbed. Each fragment is alone in its cell on a clean face, where a film that grows is crowded and rough. Energies are electronic, with no zero-point energy unless they say so. The slab is Ti24Si48, with its lowest 36 atoms held, in a cell of 1.11 nm² by 25 Å, with a dipole correction. Its k-mesh is 2×2 shifted for structures and 3×3 shifted for energies, which are extrapolated from a Gaussian smearing of 0.2 eV. Each energy had a search for lower electronic states. rev-vdW-DF2's also tested for a magnet, and the other methods have spin only where it found one. Wavenumbers are with the slab held still, so by the reduced mass the stretch of a bond to one of its atoms is too low, by up to about half where that atom is much the lighter. Reactants and products are each at their lowest found, and apart, from runs that aren't among those timed here. Atoms count as bonded within 1.22 times the sum of their covalent radii plus 0.1 Å, and hollows of different stacking aren't told apart.", "search": "The learned potential PET-MAD began 36 scans and 80 guesses with the bonds half made, and refined the lowest, which it also tried at 24 other places. Another learned potential climbed from 32 copies of the lowest tops. DFT tried 2 of the lowest paths, and a lower one may exist. Moves between sites and conformers are taken to be faster than the step. One calculator jumped between all these structures, which is the likely cause of any warning on its trajectory's energy.", "known_errors": ["Against 15 barriers of small molecules on Ru, Rh, Ir and NiAl, derived from measurements (three are those of functionals that match molecular beams, one of them RPBE), the mean absolute error was 0.41 eV (46% of the mean size) in rev-vdW-DF2, 0.50 (55%) in r²SCAN+rVV10, 0.35 (39%) in optB88-vdW and 0.16 (18%) in RPBE. On average rev-vdW-DF2 put the 7 from the gas 0.56 eV (77%) too low, the 5 splittings on the surface 0.29 eV (31%) too low and the 3 recombinations 0.28 eV (22%) too high. In rev-vdW-DF2, 29 differences between them of over 0.2 eV (0.87 on average) were 58% off, and 86% had the right sign. So rev-vdW-DF2 missed our pass mark (0.2 eV and 25%, with differences under 50% off and 85% right in sign). RPBE met it. Trends between faces are barely tested. No measured case had a halogen, a precursor or a large ligand, or was on Mo or a silicide.", "A random 162 steps were searched again on PET-MAD alone, about three times as hard and from another seed. In rev-vdW-DF2 its top was over 0.1 eV lower (about 14% of a typical barrier) in 24, and that much higher in 11. Only 10 of the lower ones were converged saddles that lead to the products, and those were at most 0.5 eV lower.", "As a test of the program alone, VASP made r²SCAN+rVV10 single points on the same structures for 1099 steps of smaller fragments without spin. Its barriers differed from our DFT code's by a mean 0.004 eV (0.6% of their mean size), and by at most 0.03."], "outcome": "The top is a saddle that was converged on DFT's forces, with a negative curvature along its mode. DFT relaxations from its two sides gave the structures before and after it. Those could stop at 0.05 eV/Å, so either may be a shelf and no true minimum.", "top_above_the_reactants_eV": {"rev-vdW-DF2": 1.13, "r²SCAN+rVV10": 1.19, "optB88-vdW": 1.15, "RPBE": 1.05, "range": "0.14 eV, 12% of their mean size (0.06 eV without RPBE)"}, "reaction_energy_eV": {"rev-vdW-DF2": -0.16, "r²SCAN+rVV10": -0.22, "optB88-vdW": -0.17, "RPBE": -0.39, "range": "0.23 eV, 98% of their mean size (0.06 eV without RPBE)", "signs": "agree"}, "rates": {"about": "By transition-state theory, at kT/h over the highest in free energy of the top and the two sides, with no tunnelling, diffusion or count of equivalent paths. Where two fragments meet, a constant is per site, and is to be multiplied by both coverages. The adsorbate's atoms vibrate harmonically on a rigid slab, with imaginary modes and those under 50 cm⁻¹ raised to that, which understates the entropy of what is loosely bound.", "°C": [200, 300, 400], "forward": {"rev-vdW-DF2_zero_point_change_to_the_top_eV": -0.07, "rev-vdW-DF2_prefactor_over_the_top_at_300_°C_per_s": "6.6e+13", "log10_rate_constant_per_s": {"rev-vdW-DF2": [2.4, 4.5, 5.9], "r²SCAN+rVV10": [1.7, 3.9, 5.4], "optB88-vdW": [2.2, 4.3, 5.8], "RPBE": [3.3, 5.2, 6.5], "range": [1.6, 1.3, 1.1], "range_without_RPBE": [0.7, 0.6, 0.5]}}, "backward": {"rev-vdW-DF2_zero_point_change_to_the_top_eV": -0.23, "rev-vdW-DF2_prefactor_over_the_top_at_300_°C_per_s": "5.2e+12", "log10_rate_constant_per_s": {"rev-vdW-DF2": [1.4, 3.4, 4.9], "r²SCAN+rVV10": [0.0, 2.3, 3.9], "optB88-vdW": [1.0, 3.1, 4.6], "RPBE": [-0.3, 2.0, 3.7], "range": [1.7, 1.4, 1.2], "range_without_RPBE": [1.4, 1.1, 1.0]}}}, "in_rev-vdW-DF2": {"apart": {"SiN(CH3)2*": "N to 1 Ti; Si to 3 Si and 2 Ti", "H*": "H to 2 Ti", "HN(CH3)2*": "N to 1 Ti", "Si*": "Si to 3 Si and 2 Ti"}, "along_the_path": {"before": {"eV_against_the_top_on_the_structures_mesh": -0.99, "parting_N5–Si10_Å": 1.88, "forming_N5–H11_Å": 2.79, "bonded": "N to 1 Ti; Si to 3 Si and 2 Ti; H to 1 Si and 1 Ti"}, "top": {"eV_against_the_top_on_the_structures_mesh": 0.0, "parting_N5–Si10_Å": 3.39, "forming_N5–H11_Å": 1.54, "bonded": "N to 1 Ti; Si to 3 Si and 2 Ti; H to 1 Si and 1 Ti"}, "after": {"eV_against_the_top_on_the_structures_mesh": -1.13, "parting_N5–Si10_Å": 3.51, "forming_N5–H11_Å": 1.03, "bonded": "N to 1 Ti; Si to 3 Si and 2 Ti"}}, "at_the_top": {"bonds_to_the_slab_Å": {"N5–Ti(s)": [2.04], "Si10–Si(s)": [2.44, 2.44, 2.51], "Si10–Ti(s)": [2.74, 3.04], "H11–Si(s)": [1.82], "H11–Ti(s)": [1.88]}, "own_bonds_Å": {"C1–N5": 1.46, "N5–C6": 1.46}, "bader_charge_e": -0.57, "bader_charges_e": {"C1": 0.32, "N5": -1.02, "C6": 0.31, "Si10": -0.14}, "work_function_eV": {"clean": 4.38, "with_it": 4.13}, "d_band_centre_of_the_bonded_atoms_when_clean_eV": 0.95, "largest_move_of_a_slab_atom_Å": 0.2, "wavenumbers_cm-1": "1052i 53 84 86 149 178 193 220 224 268 279 398 496 810 914 1011 1051 1093 1122 1202 1317 1376 1401 1412 1418 1432 1439 2875 2878 2934 2942 3019 3026", "structure_Å": "C1 0.00 0.00 2.82; H2 -0.64 -0.39 3.63; H3 -0.61 0.64 2.17; H4 0.79 0.62 3.27; N5 0.57 -1.12 2.08; C6 1.43 -1.91 2.97; H7 0.85 -2.19 3.87; H8 2.31 -1.32 3.30; H9 1.78 -2.82 2.48; Si10 -2.36 -2.62 1.28; H11 1.51 -0.51 1.02; Ti(s) 0.26 -1.61 0.13; Si(s) -1.19 -3.64 -0.61; Si(s) -4.03 -2.44 -0.59; Si(s) -2.41 -0.54 0.01; Ti(s) -3.38 -4.80 -0.03; Si(s) 2.43 -0.39 -0.55"}}, "run_times": ["a search for a fragment's poses with the learned potential PET-MAD (82 atoms): 645 s on 16 vCPUs (Intel Xeon).", "a search for a step's saddles with the learned potential PET-MAD (83 atoms): 3,679 s on 16 vCPUs (Intel Xeon).", "rev-vdW-DF2 search for a saddle and its ends in our DFT code, with the learned potential PET-MAD choosing the steps, 2 runs (83 atoms): 379 to 2,410 s each on 16 vCPUs (AMD EPYC, Intel Xeon).", "rev-vdW-DF2 relaxation of a slab in our DFT code (72 atoms): 31 s on 16 vCPUs (AMD EPYC).", "rev-vdW-DF2 single point on a slab in our DFT code, with a search for lower electronic states, 3 runs (72 to 83 atoms): 14 to 344 s each on 16 vCPUs (AMD EPYC).", "r²SCAN+rVV10 single point on a slab in our DFT code, with a search for lower electronic states, 2 runs (72 to 83 atoms): 104 to 153 s each on 16 vCPUs (AMD EPYC).", "optB88-vdW single point on a slab in our DFT code, with a search for lower electronic states, 2 runs (72 to 83 atoms): 31 to 72 s each on 16 vCPUs (AMD EPYC, Intel Xeon).", "RPBE single point on a slab in our DFT code, with a search for lower electronic states, 2 runs (72 to 83 atoms): 39 to 40 s each on 16 vCPUs (Intel Xeon).", "searches for saddles and their ends with a learned potential, and not DFT (83 atoms): 18 s on one shared H100.", "rev-vdW-DF2 force constants of an adsorbate by finite differences in our DFT code, 2 runs (83 atoms): 353 to 613 s each on 16 vCPUs (AMD EPYC, Intel Xeon)."]}